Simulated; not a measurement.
{"formula": "SiC", "crystal": "4H-SiC", "space_group": "P6_3mc", "property": "how much a point defect lowers the lattice thermal conductivity", "of": {"defect": "Ca on C's site", "site": "2b (0.3333, 0.6667, 0.4381)", "charge": 3, "unpaired_electrons": 1, "guest's_distance_from_that_site_in_r²SCAN_Å": 0.96, "masses_amu": {"Ca": 40.1, "C": 12.0}, "1e20_per_cm3_as_percent_of_the_atoms": 0.1}, "series": ["Defects on C's site in 4H-SiC, at a charge of +3, as scatterers of heat", "Ca on C's site in 4H-SiC, at each charge, as a scatterer of heat", "Ca on C's site in different crystals, at a charge of +3, as a scatterer of heat"], "method": {"programs": "VASP 6.6.1 for the forces, phono3py 4.13 for three-phonon scattering and the Boltzmann equation, FourPhonon 1.3 for four-phonon scattering, and our own scripts for the sum over the three lowest branches, isotope scattering (by Tamura's formula), relaxations, force constants and T-matrix", "steps": ["The defect's spin and starting structure were taken from a separate search of ours in VASP, among several structures. By that search's energies in r²SCAN, set against HSE06's band edges, this is its stable charge for Fermi levels from 0.4 to 1.06 eV above the valence-band top, in a gap of 3.14 eV.", "It was relaxed in r²SCAN in supercells of 72 and 256 sites, and from r²SCAN's structure in HSE06 and in PBEsol in 72, each at that method's own lattice constants, in a uniform background charge, with its spin held. Since one k-point can distort a defect in the small supercell, r²SCAN relaxed it there with 3 symmetric ones, and the force that one alone then leaves was taken out of the other two methods' relaxations. Its distances and stretching constants are given for the large supercell in r²SCAN, and for the small one in the other two. ", "In each of those, force constants were calculated for the guest and its first neighbours, and for any far-moved or spin-bearing atoms and their neighbours, by moves of ±0.02 Å, with symmetry used for equivalent atoms. In r²SCAN's small supercell that was done for the nearest 19 atoms, out to about the second neighbours, and every method takes the outer ones' part from there. HSE06 and PBEsol take the change from the small supercell to the large one from r²SCAN. Further out, to about 8 Å, the change in the force constants comes from the defect's strain and the pure crystal's third-order constants.", "Each phonon's rate of scattering is the T-matrix's, which holds to all orders for one defect in an endless crystal (after Mingo and others, 2010). It's averaged over the defect's orientations, multiplied by the concentration, and added to the phonon's other rates. A rate that is given for a frequency is a weighted mean over the phonons within about 12% of it, each scaled to it as the fourth power (or within about 20% and as the square, for the pure crystal's). So near a sharp resonance it can be far from the rate at that very frequency. Mass and bonds interfere, so their separate parts don't add up to the whole. A resonance here is a frequency at which one scattering channel's phase shift rises through an odd multiple of π/2, where that channel scatters as strongly as it can. It may be sharp or very broad, and is counted only if the shift goes on by at least 0.1π before it falls back. The shifts are found with the crystal's spectrum smoothed over about 0.2% of its highest frequency, so a resonance that needs a sharper feature of that spectrum, such as a flat band's edge, isn't counted. In 200 tests on coarser grids of frequencies and wavevectors, 96% gave the same result within 3%. In the others the lowest resonance moved by up to 60%, or was found on only one grid.", "The pure crystal was relaxed in each method, at 0 K and with no thermal expansion. HSE06's was relaxed in r²SCAN with the hybrid's change in the forces and stress added, as found in a supercell of 72 atoms.", "Its harmonic force constants come from moving each atom by ±0.02 Å, in r²SCAN in a supercell of 256 atoms. HSE06's and PBEsol's are those, plus the method's own difference from r²SCAN in 72 atoms. Each supercell has one k-point, away from Γ, and a cutoff of 420 eV. The dipoles' long-range part has VASP's Born charges in PBEsol, and the electronic permittivity in r²SCAN from our DFT code. It's multiplied by 1.02 in HSE06 and 0.92 in PBEsol, as fitted to their distant force constants.", "Its third- and fourth-order constants were fitted to the forces in small, randomly shaken supercells, in r²SCAN and in PBEsol. HSE06 has no fit of its own. It takes r²SCAN's, with the third order multiplied by 1.03, the ratio of the two methods' cubic forces in one shaken supercell.", "The conductivity is the lattice's alone, with three-phonon, four-phonon and natural isotope scattering, and is a mean over directions unless one is named. Relaxation times were summed over a mesh of 3,703 wavevectors, except in the three lowest branches, which our own script summed over 6,000 distinct ones that crowd towards Γ. There the three- and four-phonon rates are interpolated, with the three-phonon ones near Γ calculated on meshes two and four times as fine. For longer waves than were calculated, both are taken to fall as the square of the frequency. What the full solution of the Boltzmann equation adds to the relaxation times' result was taken from a mesh of 1,125 wavevectors, and the tunnelling between branches was added."], "known_error": "This method missed our pass mark against measurements at 300 K. For 11 impurities that give few free carriers, r²SCAN's added thermal resistivity is typically off by a factor of 1.6, either way, where the mark was 1.5. The worst three are off by 2.5 to 3, and the conductivity itself typically by 22%. Of 21 pairs of their samples that differ clearly, 15 are in the right order. A twelfth impurity gave no result. It's much worse for dopants that give free carriers. For five in Si, 3C-SiC and GaN, the measured added resistivity is typically four times r²SCAN's, and can be far more, probably because the carriers' own scattering is left out. So these values aren't those of a crystal with that many free carriers. The change in the force constants is cut off beyond the nearest atoms, in every method alike. Against r²SCAN's own forces for a frozen sound wave, on ten dopants, that put the bonds' part of the scattering off by about 10% in the middle of the acoustic band, and by a typical factor of 1.5 (2.7 at worst) at the lowest frequencies tested, either way. Against published calculations of 12 defects, r²SCAN's added resistivity is within 40% for nine. For three shallow dopants it's about two to four times smaller than theirs, which we haven't explained."}, "results": {"r²SCAN": {"mean_conductivity_at_300_K_without_free_carriers_W_per_m_K": {"pure": 412, "1e17 per cm³": 409, "1e18 per cm³": 388, "1e19 per cm³": 288, "1e20 per cm³": 124, "1e21 per cm³": 40.1}, "defects_per_cm3_that_lower_it_by": {"a tenth": 1.9e+18, "half": 3e+19}, "with_1e20_defects_per_cm3": {"fall_at_300_K_percent": 70, "added_thermal_resistivity_at_300_K_m_K_per_kW": 5.7, "conductivity_at_300_K_with_part_of_the_scattering_W_per_m_K": {"the change of mass alone": 283, "the change of the bonds alone": 132}, "other_conductivities_W_per_m_K": {"across c, at 300 K": {"pure": 438, "with_defects": 125}, "along c, at 300 K": {"pure": 360, "with_defects": 121}, "at 200 K": {"pure": 898, "with_defects": 190}, "at 400 K": {"pure": 260, "with_defects": 96.9}, "at 600 K": {"pure": 150, "with_defects": 71.5}, "with boundaries that limit free paths to 20 nm, at 300 K": {"pure": 32.1, "with_defects": 21.2}, "with boundaries that limit free paths to 100 nm, at 300 K": {"pure": 93.8, "with_defects": 39.8}, "with boundaries that limit free paths to 1000 nm, at 300 K": {"pure": 233, "with_defects": 61.9}}, "below_which_half_of_the_heat_is_carried_by_relaxation_times_at_300_K": {"frequency_THz": {"pure": 5.1}, "free_path_nm": {"pure": 700}}, "mean_scattering_rates_of_phonons_at_300_K_per_ns": {"2 THz": {"by_the_defects": 1.8, "by_their_mass_alone": 0.075, "by_their_bonds_alone": 1.2, "in_the_pure_crystal": 1.9}, "3 THz": {"by_the_defects": 170, "by_their_mass_alone": 0.42, "by_their_bonds_alone": 18, "in_the_pure_crystal": 6.6}, "4 THz": {"by_the_defects": 93, "by_their_mass_alone": 1.5, "by_their_bonds_alone": 260, "in_the_pure_crystal": 6.6}, "6 THz": {"by_the_defects": 170, "by_their_mass_alone": 13, "by_their_bonds_alone": 150, "in_the_pure_crystal": 22}, "8 THz": {"by_the_defects": 200, "by_their_mass_alone": 70, "by_their_bonds_alone": 210, "in_the_pure_crystal": 30}, "12 THz": {"by_the_defects": 190, "by_their_mass_alone": 29, "by_their_bonds_alone": 180, "in_the_pure_crystal": 100}}}, "lowest_resonance": {"frequency_THz": 3.2}, "the_guest's_neighbours": [{"to": "2 Si", "distance_Å": 2.42, "stretching_constant_eV_per_Å2": 11.4}, {"to": "2 C", "distance_Å": 2.51, "stretching_constant_eV_per_Å2": 2.4}, {"to": "2 C", "distance_Å": 2.55, "stretching_constant_eV_per_Å2": 1.9}, {"to": "1 Si", "distance_Å": 2.68, "stretching_constant_eV_per_Å2": 6.9}, {"to": "1 Si", "distance_Å": 2.77, "stretching_constant_eV_per_Å2": 5.5}], "C's_neighbours_in_the_pure_crystal": [{"to": "3 Si", "distance_Å": 1.88, "stretching_constant_eV_per_Å2": 10.3}, {"to": "1 Si", "distance_Å": 1.89, "stretching_constant_eV_per_Å2": 9.6}], "principal_stiffnesses_against_moving_that_atom_alone_eV_per_Å2": {"Ca": [5.1, 14.3, 21.2], "C in the pure crystal": [25.0, 25.5, 25.5]}}, "HSE06": {"mean_conductivity_at_300_K_without_free_carriers_W_per_m_K": {"pure": 454, "1e17 per cm³": 450, "1e18 per cm³": 425, "1e19 per cm³": 305, "1e20 per cm³": 117, "1e21 per cm³": 34.9}, "defects_per_cm3_that_lower_it_by": {"a tenth": 1.8e+18, "half": 2.4e+19}, "with_1e20_defects_per_cm3": {"fall_at_300_K_percent": 74, "added_thermal_resistivity_at_300_K_m_K_per_kW": 6.3, "conductivity_at_300_K_with_part_of_the_scattering_W_per_m_K": {"the change of mass alone": 307, "the change of the bonds alone": 126}, "other_conductivities_W_per_m_K": {"across c, at 300 K": {"pure": 482, "with_defects": 118}, "along c, at 300 K": {"pure": 396, "with_defects": 115}, "at 200 K": {"pure": 973, "with_defects": 169}, "at 400 K": {"pure": 287, "with_defects": 95.4}, "at 600 K": {"pure": 165, "with_defects": 73.0}, "with boundaries that limit free paths to 20 nm, at 300 K": {"pure": 33.0, "with_defects": 21.8}, "with boundaries that limit free paths to 100 nm, at 300 K": {"pure": 98.2, "with_defects": 41.3}, "with boundaries that limit free paths to 1000 nm, at 300 K": {"pure": 251, "with_defects": 63.3}}, "below_which_half_of_the_heat_is_carried_by_relaxation_times_at_300_K": {"frequency_THz": {"pure": 5.1}, "free_path_nm": {"pure": 820}}, "mean_scattering_rates_of_phonons_at_300_K_per_ns": {"2 THz": {"by_the_defects": 5.3, "by_their_mass_alone": 0.075, "by_their_bonds_alone": 2.8, "in_the_pure_crystal": 1.8}, "3 THz": {"by_the_defects": 220, "by_their_mass_alone": 0.42, "by_their_bonds_alone": 230, "in_the_pure_crystal": 6.0}, "4 THz": {"by_the_defects": 58, "by_their_mass_alone": 1.5, "by_their_bonds_alone": 58, "in_the_pure_crystal": 5.9}, "6 THz": {"by_the_defects": 160, "by_their_mass_alone": 13, "by_their_bonds_alone": 140, "in_the_pure_crystal": 20}, "8 THz": {"by_the_defects": 200, "by_their_mass_alone": 70, "by_their_bonds_alone": 210, "in_the_pure_crystal": 30}, "12 THz": {"by_the_defects": 190, "by_their_mass_alone": 29, "by_their_bonds_alone": 190, "in_the_pure_crystal": 91}}}, "lowest_resonance": {"frequency_THz": 2.8}, "the_guest's_neighbours": [{"to": "2 Si", "distance_Å": 2.37, "stretching_constant_eV_per_Å2": 13.0}, {"to": "4 C", "distance_Å": 2.52, "stretching_constant_eV_per_Å2": 2.2}, {"to": "1 Si", "distance_Å": 2.65, "stretching_constant_eV_per_Å2": 7.5}, {"to": "1 Si", "distance_Å": 2.75, "stretching_constant_eV_per_Å2": 6.0}], "C's_neighbours_in_the_pure_crystal": [{"to": "3 Si", "distance_Å": 1.88, "stretching_constant_eV_per_Å2": 10.8}, {"to": "1 Si", "distance_Å": 1.89, "stretching_constant_eV_per_Å2": 10.1}], "principal_stiffnesses_against_moving_that_atom_alone_eV_per_Å2": {"Ca": [5.0, 14.4, 21.8], "C in the pure crystal": [25.8, 26.3, 26.3]}}, "PBEsol": {"mean_conductivity_at_300_K_without_free_carriers_W_per_m_K": {"pure": 415, "1e17 per cm³": 411, "1e18 per cm³": 388, "1e19 per cm³": 280, "1e20 per cm³": 120, "1e21 per cm³": 40.3}, "defects_per_cm3_that_lower_it_by": {"a tenth": 1.7e+18, "half": 2.7e+19}, "with_1e20_defects_per_cm3": {"fall_at_300_K_percent": 71, "added_thermal_resistivity_at_300_K_m_K_per_kW": 5.9, "conductivity_at_300_K_with_part_of_the_scattering_W_per_m_K": {"the change of mass alone": 284, "the change of the bonds alone": 130}, "other_conductivities_W_per_m_K": {"across c, at 300 K": {"pure": 440, "with_defects": 121}, "along c, at 300 K": {"pure": 363, "with_defects": 117}, "at 200 K": {"pure": 888, "with_defects": 184}, "at 400 K": {"pure": 262, "with_defects": 93.7}, "at 600 K": {"pure": 151, "with_defects": 69.0}, "with boundaries that limit free paths to 20 nm, at 300 K": {"pure": 31.6, "with_defects": 20.7}, "with boundaries that limit free paths to 100 nm, at 300 K": {"pure": 92.0, "with_defects": 38.3}, "with boundaries that limit free paths to 1000 nm, at 300 K": {"pure": 230, "with_defects": 59.3}}, "below_which_half_of_the_heat_is_carried_by_relaxation_times_at_300_K": {"frequency_THz": {"pure": 4.9}, "free_path_nm": {"pure": 850}}, "mean_scattering_rates_of_phonons_at_300_K_per_ns": {"2 THz": {"by_the_defects": 1.9, "by_their_mass_alone": 0.087, "by_their_bonds_alone": 1.2, "in_the_pure_crystal": 2.2}, "3 THz": {"by_the_defects": 260, "by_their_mass_alone": 0.49, "by_their_bonds_alone": 23, "in_the_pure_crystal": 6.0}, "4 THz": {"by_the_defects": 48, "by_their_mass_alone": 1.9, "by_their_bonds_alone": 160, "in_the_pure_crystal": 5.8}, "6 THz": {"by_the_defects": 170, "by_their_mass_alone": 18, "by_their_bonds_alone": 150, "in_the_pure_crystal": 23}, "8 THz": {"by_the_defects": 200, "by_their_mass_alone": 65, "by_their_bonds_alone": 200, "in_the_pure_crystal": 35}, "12 THz": {"by_the_defects": 180, "by_their_mass_alone": 28, "by_their_bonds_alone": 170, "in_the_pure_crystal": 100}}}, "lowest_resonance": {"frequency_THz": 3.1}, "the_guest's_neighbours": [{"to": "2 Si", "distance_Å": 2.37, "stretching_constant_eV_per_Å2": 12.2}, {"to": "2 C", "distance_Å": 2.51, "stretching_constant_eV_per_Å2": 2.1}, {"to": "2 C", "distance_Å": 2.53, "stretching_constant_eV_per_Å2": 1.9}, {"to": "1 Si", "distance_Å": 2.65, "stretching_constant_eV_per_Å2": 6.9}, {"to": "1 Si", "distance_Å": 2.77, "stretching_constant_eV_per_Å2": 5.3}], "C's_neighbours_in_the_pure_crystal": [{"to": "3 Si", "distance_Å": 1.88, "stretching_constant_eV_per_Å2": 10.4}, {"to": "1 Si", "distance_Å": 1.9, "stretching_constant_eV_per_Å2": 9.7}], "principal_stiffnesses_against_moving_that_atom_alone_eV_per_Å2": {"Ca": [4.6, 13.1, 20.9], "C in the pure crystal": [23.9, 24.5, 24.5]}}}, "agreement": "At 300 K, 1e20 of these defects per cm³ lower the mean conductivity by 70% in r²SCAN, 74% in HSE06 and 71% in PBEsol. So the methods agree closely on the added resistivity, whose largest value is 1.12 times the smallest. Beside that of the C that it replaces, the guest's mean stiffness is 47% lower in r²SCAN, 47% lower in HSE06 and 47% lower in PBEsol. In every method the change of the bonds alone scatters more than that of mass. The lowest resonance is at 3.2 THz in r²SCAN, 2.8 THz in HSE06 and 3.1 THz in PBEsol.", "structure": {"host": {"cell_in_Å": {"r²SCAN": {"a": 3.076, "c": 10.071}, "HSE06": {"a": 3.069, "c": 10.048}, "PBEsol": {"a": 3.079, "c": 10.08}}, "sites_in_r²SCAN": [["Si", "2a", 0.0, 0.0, 0.0], ["Si", "2b", 0.3333, 0.6667, 0.25], ["C", "2a", 0.0, 0.0, 0.1874], ["C", "2b", 0.3333, 0.6667, 0.4381]], "starting_structure": "a calculated one from the Alexandria database"}, "the_guest's_place_in_r²SCAN_as_fractions_of_the_cell": [0.054, 0.527, 0.498], "nearby_atoms_in_r²SCAN_in_Å_from_the_guest_with_x_along_a_and_y_in_the_plane_of_a_and_b": [["Ca", 0.0, 0.0, 0.0], ["Si", 0.7, -2.29, 0.31], ["Si", -1.63, 1.76, 0.31], ["C", 0.61, -1.46, 1.95], ["C", -0.96, 1.26, 1.95], ["C", -2.46, 0.37, -0.58], ["C", -0.91, -2.31, -0.58], ["Si", 2.31, 1.34, -0.12], ["Si", 0.79, 0.46, -2.61], ["Si", -0.97, -0.56, 2.61], ["Si", -2.49, -1.44, 0.06], ["C", 2.1, 1.21, 1.8], ["C", -0.91, 3.11, -0.62], ["C", 2.24, -2.34, -0.62]]}, "notes": {"on all the methods": ["These values are for this defect alone, spread at random, with no clusters or precipitates. The higher concentrations may be far more than the crystal can dissolve.", "A charged defect comes with free carriers or with other defects that balance its charge, and their own scattering is left out, as is any heat that carriers conduct. For a shallow dopant, the free carriers can scatter more than the dopant does.", "The charge's pull on the ions is included only within the supercell. In 16 tests in r²SCAN, carrying it on to 11 Å by Coulomb's law typically raised the added resistivity by about 10% (from −4 to +21%), so it's probably a little low here, unless other charges screen that pull. The rates at the lowest frequencies typically rose by half, and at most nearly threefold, while some others fell. In 56 more tests it moved the lowest resonance by over 10% in about a tenth, and at most by a factor of two.", "Scattering by the defect's spin, or by its hopping between equivalent distortions, is left out.", "In r²SCAN the guest has moved 1.0 Å off the site of the C that it replaces, so it isn't a plain substitution.", "Spin–orbit coupling is left out.", "In r²SCAN, the added resistivity at 1e20 per cm³ changes by 4.3% without the finest mesh of wavevectors, by relaxation times, and by 1.1% if the second neighbours' own force constants come from the strain alone.", "The pure crystal's own force constants and scattering rates were calculated once beforehand, in 392 core-hours, which the runs below leave out.", "VASP prints its BRMIX warning once in a charged cell's first, rough run, since that starts from neutral atoms' density. That one is harmless."]}, "run_times": ["r²SCAN relaxation in VASP, 4 runs (72 to 256 atoms): 847 to 3,299 s each on 32 vCPUs (AMD EPYC).", "r²SCAN relaxation in VASP (72 atoms): 121 s on 16 vCPUs (Intel Xeon).", "r²SCAN force constants in VASP, 3 runs (72 atoms): 1,053 to 1,711 s each on 16 vCPUs (AMD EPYC, Intel Xeon).", "the change in the force constants, and the supercell's stability, 4 runs: 2 to 3 s each on 4 vCPUs (AMD EPYC, Intel Xeon).", "r²SCAN force constants in VASP, 7 runs (256 atoms): 2,627 to 7,100 s each on 32 vCPUs (AMD EPYC, Intel Xeon).", "the T-matrix, and the Boltzmann equation in phono3py, 3 runs: 257 to 263 s each on 16 vCPUs (Intel Xeon).", "the scattering's phase shifts, for any resonances, 3 runs: 64 to 76 s each on 16 vCPUs (AMD EPYC, Intel Xeon).", "HSE06 relaxation in VASP (72 atoms): 995 s on 16 vCPUs (Intel Xeon).", "HSE06 single point, with the orbitals' phases, in VASP (72 atoms): 251 s on 16 vCPUs (Intel Xeon).", "HSE06 force constants in VASP, 4 runs (72 atoms): 1,368 to 2,235 s each on 16 vCPUs (AMD EPYC, Intel Xeon).", "PBEsol relaxation in VASP (72 atoms): 365 s on 16 vCPUs (AMD EPYC).", "PBEsol force constants in VASP (72 atoms): 1,622 s on 16 vCPUs (AMD EPYC)."]}